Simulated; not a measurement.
{"formula": "NbIr", "space_group": "P2_1/m", "property": "electric field gradients and quadrupole couplings", "method": {"name": "r²SCAN", "program": "dft", "known_error": "These runs use's own PAW data, which differ from the ground state's."}, "notes": ["The gradients are for atoms at rest. Vzz is the tensor's principal value of largest size. A coupling is the size of eQVzz/h, for the isotope's tabulated quadrupole moment Q (Stone, IAEA, INDC(NDS)-0833, 2021).", "Spin–orbit coupling is left out, which can move the gradients at and beside Ir. In our tests it moved some heavy elements' by next to nothing, and Bi's in Bi₂Se₃ by over half."], "caution": "Some of these results are doubtful; see the notes after them.", "structure": {"cell": {"a": 2.84, "b": 4.621, "c": 4.928, "beta": 96.28}, "sites": [["Nb", "2e", 0.0892, 0.25, 0.3117], ["Ir", "2e", 0.4769, 0.25, 0.8199]], "relaxed_in": "r²SCAN", "starting_structure": "a calculated one from the Alexandria database"}, "values": {"sites": {"Nb": {"Vzz_1e21_V_per_m2": -2.08, "asymmetry": 0.81, "isotope": "93Nb", "quadrupole_coupling_size_MHz": 16.1, "highest_NQR_line_MHz": 2.54}, "Ir": {"Vzz_1e21_V_per_m2": 7.7, "asymmetry": 0.89, "Vzz_axis": "towards a neighbouring Nb", "isotope": "191Ir", "quadrupole_coupling_size_MHz": 152, "highest_NQR_line_MHz": 85.3}}}, "ground_state": {"method": "r²SCAN", "program": "dft", "energy_above_hull_meV_per_atom": 0, "magnetic_order": "none"}, "notes_on_the_results": {"notes": ["By Löwdin's projections in the DFT code, Ir's d orbitals hold 7.89 electrons, and dxy + dx²−y² − (dxz + dyz)/2 − dz² is 0.00, with z along the axis of Vzz. These counts move charge from anions to cations, so they compare only between sites with like neighbours, and to about 0.03 electron. A positive imbalance makes Vzz more positive, but uneven p orbitals, which aren't counted, often outweigh it.", "The gradient at Ir is less sure than the known error says.", "At Nb, a coarser mesh of k-points may change the gradient by up to a quarter, or by 0.04 × 10²¹ V/m² where it is small.", "Where the asymmetry is near 1, Vzz's sign and axis say little."]}, "run_times": {"this_property": ["r²SCAN single point with electric field gradients (4 atoms, 14,976 k-points): 79 s on 16 vCPUs (Intel Xeon).", "r²SCAN single point with electric field gradients on a coarser k-mesh as a check (4 atoms, 6,292 k-points): 72 s on 4 vCPUs (Intel Xeon).", "r²SCAN single point (4 atoms, 3,360 k-points): 24 s on 16 vCPUs (Intel Xeon).", "Together these used 32 vCPU-minutes."]}}